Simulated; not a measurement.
{"formula": "TaMoRhPt", "space_group": "Pmmm", "property": "plasma frequency and Fermi velocity", "method": {"name": "r²SCAN", "program": "The DFT code and BoltzTraP2 26.3.1", "known_error": "In our tests on 28 metals, its plasma frequencies missed the measured ones by 13% in the median and were mostly too high, most of all in the magnets Fe and FeSn, at 1.7 and 2.6 times the measured."}, "notes": ["BoltzTraP2 interpolated the bands from 510 irreducible k-points. The sums over the Fermi surface are at 300 K, without spin–orbit coupling. The plasma frequency is Drude's, unscreened. All electrons are taken to have one mean free path λ, which isn't calculated. Correlations that make electrons heavier are left out."], "values": {"plasma_frequency_eV": 6.21, "rms_fermi_velocity_1e5_m_per_s": 7.22, "resistivity_times_mean_free_path_1e-16_ohm_m2": 9.48, "lowest_plasma_frequency_eV": 5.97, "highest_plasma_frequency_eV": 6.46, "resistivity_times_mean_free_path_along_best_axis_1e-16_ohm_m2": 8.82, "resistivity_times_mean_free_path_along_worst_axis_1e-16_ohm_m2": 10.2}, "structure": {"cell": {"a": 3.911, "b": 3.918, "c": 3.993}, "sites": [["Ta", "1a", 0, 0, 0], ["Mo", "1f", 0.5, 0.5, 0], ["Rh", "1d", 0.5, 0, 0.5], ["Pt", "1g", 0, 0.5, 0.5]], "relaxed_in": "r²SCAN", "starting_structure": "a calculated one from the Alexandria database"}, "ground_state": {"method": "r²SCAN", "program": "dft", "energy_above_hull_meV_per_atom": 50, "magnetic_order": "none"}, "notes_on_the_results": {"notes": ["The plasma frequency is 6.46 eV along c, 6.20 along b and 5.97 along a, with a root mean square of 6.21. On their own k-mesh, these sums have 0.43 states per eV and atom at the Fermi level.", "The resistivity times λ is 8.82 × 10⁻¹⁶ Ω m² along c, 9.48 along b and 10.2 along a, with a harmonic mean of 9.48."]}, "run_times": {"this_property": ["r²SCAN single point with band energies, 3 runs (4 atoms, 686 k-points): from 12 s (bands at 219 k-points) to 15 s (bands at 320 k-points) on 4 vCPUs, summing to 41 s.", "BoltzTraP2, band interpolation and Boltzmann transport, 2 runs (4 atoms, 6 bands): 12 s (219 irreducible k-points) and 12 s (510 irreducible k-points) on 4 vCPUs (AMD EPYC).", "Together these used 4.3 vCPU-minutes."]}}